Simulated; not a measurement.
{"formula": "GaO", "space_group": "Immm", "property": "large polarons", "method": {"name": "r²SCAN, by Fröhlich's model and Feynman's solution of it, from the band masses, the Born charges and the vibrations at Γ", "program": "dft", "known_error": "In our tests on six simple semiconductors and halides, the electrons' coupling lay within 20% of the value that follows from measurements in five (listed by Devreese, arXiv:cond-mat/0004497) and was half of it in CuCl (whose measured phonon we took from memory), and holes, edges of d or f bands and compounds of Pb, Bi or Po weren't tested."}, "notes": ["Masses are in electron masses, at the polar phonons' energy from each band edge, and α is the Fröhlich coupling. The model leaves out short-range forces, which can trap a carrier whatever its α.", "Here k is in the reciprocal vectors of the cell that is given.", "The remaining notes are on the crystal's structure and ground state.", "The crystal lies 73 meV per atom above another structure of this formula, one from our own calculations in space group Pbca.", "The gap in r²SCAN is typically 20 to 30% too narrow, by our tests."], "values": {"electron_frohlich_coupling": 1.21, "electron_polaron_binding_meV": 78, "electron_polaron_mass_m_e": 0.37, "hole_frohlich_coupling": 2.14, "hole_polaron_binding_meV": 142, "hole_polaron_mass_m_e": 1.1, "mean_longitudinal_polar_phonon_meV": 64}, "structure": {"cell": {"a": 3.29, "b": 3.954, "c": 8.229}, "sites": [["Ga", "4i", 0, 0, 0.1472], ["O", "4j", 0.5, 0, 0.2734]], "relaxed_in": "r²SCAN", "starting_structure": "a calculated one from the Alexandria database"}, "ground_state": {"method": "r²SCAN", "program": "dft", "energy_above_hull_meV_per_atom": 73, "magnetic_order": "none"}, "notes_on_the_results": {"notes": ["ε∞ is 4.47 and ε₀ is 15.2, and 1/ε∞ − 1/ε₀, as a mean over directions, is 0.148. The longitudinal polar modes that screen most lie between 39 and 75 meV.", "Electrons, at the zone-boundary point k = (0, 0, 1): the conductivity mass is 0.30, and α uses ⟨√m⟩² = 0.30. Summed over the polar modes, α is 1.21, and with a mean phonon of 64 meV the length √(ħ/2mω) is 14.1 Å. The polaron is bound by 78.4 meV, and its mass is 0.37.", "Holes, at a point near k = (0.13, 0, 1): the conductivity mass is 0.58, and α uses ⟨√m⟩² = 0.92. Summed over the polar modes, α is 2.14, and with a mean phonon of 64 meV the length √(ħ/2mω) is 8.0 Å. The polaron is bound by 142 meV, and its mass is 1.1. With the band's anisotropy, the coupling is taken to add to the polaron's mass as α = 3.16 would in a round band. By direction and band, the masses run from about 0.22 to 5.5 or more, so one mass stands for them only roughly."]}, "run_times": {"this_property": ["r²SCAN DFPT Γ-point phonons, permittivity and Born charges with their ground state (4 atoms, 256 k-points, further k-points of its own for the field's response): 38 s on 4 vCPUs (AMD EPYC).", "r²SCAN single point with band energies, 3 runs (4 atoms, 160 k-points): from 4 s (bands at 1 k-point) to 5 s (bands at 99 k-points) on 4 vCPUs (AMD EPYC), summing to 14 s.", "Together these used 3.5 vCPU-minutes."]}}